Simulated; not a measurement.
{"formula": "Ti", "space_group": "P6/mmm", "property": "dilute substitutional solute", "of": {"solute": "Al"}, "method": {"name": "r²SCAN supercell, relaxed in a fixed cell and corrected for its strain", "program": "dft", "known_error": "In pure non-magnetic metals, plain r²SCAN missed 22 measured heats of solution by 0.13 eV on average and up to 0.5, 32 changes of volume by 0.6 Å³ and up to 3.8, with transition metals' the worst, and 18 bindings with a vacancy by 0.07 eV and up to 0.2, and all three heats at saturation were 0.3 to 0.7 eV too high; no magnet was checked in this functional."}, "notes": ["An element's sites are numbered in the order in which the structure lists them."], "caution": "The crystal's structure or ground state is in some doubt; see the notes after the results.", "values": {"replaces": "Ti", "site": ["Ti", "1a", 0, 0, 0], "heat_of_solution_from_its_element_eV": -0.88, "heat_of_solution_at_saturation_eV": 0.3, "change_of_volume_Å3_per_solute_atom": -3.4}, "structure": {"cell": {"a": 4.604, "c": 2.802}, "sites": [["Ti", "1a", 0, 0, 0], ["Ti", "2d", "1/3", "2/3", 0.5]], "relaxed_in": "r²SCAN", "starting_structure": "a calculated one from the Materials Project"}, "ground_state": {"method": "r²SCAN", "program": "dft", "energy_above_hull_meV_per_atom": 0, "magnetic_order": "ferrimagnetic", "kind_of_order_is_decided_in_this_method": false}, "notes_on_the_results": {"notes": ["One atom of Al took the place of one of Ti in a ferrimagnetic supercell of 48 atoms that repeats every 9.7 Å, and the atoms were relaxed in the fixed cell. Each of two unlike sites was calculated.", "Its heat of solution on Ti1 is −0.88 eV, counted from fcc Al (space group Fm-3m), so dissolving it gives off heat. The heat would be −0.60 eV on Ti2. At saturation the heat on Ti1 is 0.30 eV, with a chemical potential, counted from the element at 0 K, of −1.18 eV for Al, in equilibrium with solid Ti₃Al from the Materials Project. The higher the heat at saturation, the less dissolves.", "With the Al on Ti1, relaxing moves the nearest atoms: 14 Ti by under 0.01 Å. The Al stays on the site, and as nearest neighbours has 14 Ti at 2.81 to 3.00 Å. By the cell's stress and the host's bulk modulus, each atom of Al would shrink the crystal by 3.4 Å³, or 20% of a mean atom's volume. The Al has next to no moment. It changes the crystal's net moment by +1.29 μB.", "On Ti2 the Al would change the volume by −1.1 Å³, and has 11 Ti at 2.68 to 2.98 Å.", "No site between the atoms was calculated. Each cell was relaxed again after the Al had been pushed 0.3 Å off its place, so that no symmetry could hold it. That gained no more than 0.02 eV. A lower form may still have been missed. Zero-point motion and the entropy of vibrations are left out.", "The remaining notes are on the crystal's structure and ground state.", "The magnetic order is undecided, since the lowest states are too close to rank with confidence. DFT often gives a metal weak moments that the real one lacks, so this one's may not be real."]}, "run_times": {"this_property": ["Choice of a supercell: 4 s on 16 vCPUs (AMD EPYC).", "r²SCAN single point (3 atoms, 3,072 k-points, spin-polarised): 35 s on 16 vCPUs (AMD EPYC).", "r²SCAN single point, 4 runs (spin-polarised): from 34 s (3 atoms, 3,072 k-points) to 8.6 min (48 atoms, 192 k-points) on 16 vCPUs (AMD EPYC), summing to 13 min.", "r²SCAN relaxation in a fixed cell, 6 runs (48 atoms, 3×3×3 k-mesh, spin-polarised): from 42 s (3 steps) to 4.0 min (5 steps) on 16 vCPUs (AMD EPYC), summing to 13 min.", "Together these used 6.9 vCPU-hours.", "Its runs, timed or not, include those on the perfect crystal, but not any shared ones behind its elements' energies and its competing phases."]}}